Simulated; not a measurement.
{"formula": "Rb4Y3PuO8", "space_group": "R-3m", "property": "magnetic ground state among collinear orders", "method": {"name": "r²SCAN", "program": "dft", "known_error": "On compounds of Ce, Yb and the actinides in our tests, it told rightly whether a magnet has a net moment or is an antiferromagnet in 29 of 41, and gave moments to 30 of 43 that have no magnetic order."}, "notes": ["The moments are spins alone, and a site's is that within a sphere whose radius is about 0.4 of its atom's shortest bond.", "The values with spin–orbit coupling rest on a further run, with no atom moved and the spins started along c. All the others leave it out. A small change in an actinide's spin doesn't show that the coupling matters little.", "A partly filled 5f shell has several states in r²SCAN, and a calculation can end in one that is up to 0.1 eV per atom above the lowest, with another gap and another ranking of the magnetic orders.", "The moments on plutonium are the spins alone, without the orbital moment, which opposes the spin and is usually as large or larger. The real moments on plutonium, and their order, may be quite different, or they may vanish. With five 5f electrons plutonium's real moment is about 1 μB at most, and with six it is zero, so a larger spin here doesn't mean a larger real moment.", "r²SCAN puts the filled 5f levels of plutonium too high and the empty ones too low, so the real gap may be much wider than r²SCAN's, as it was by 1.5 to 2 eV in our tests of three dioxides.", "With spin–orbit coupling a gap in r²SCAN is usually too narrow, so it needn't be nearer the real one than the gap without."], "caution": "Some of these results are doubtful; see the notes after them.", "values": {"magnetic_order": "ferromagnetic", "kind_of_order_is_decided_in_this_method": false, "net_moment_μB_per_formula_unit": 5.0, "magnetisation_T": 0.21, "site_moments_μB": {"Pu": 4.36}, "with_spin_orbit": {"sizes_of_spin_moments_μB": {"Pu": 4.19}, "net_spin_moment_μB_per_formula_unit": 4.85}, "without_it_on_the_same_k_points": {"sizes_of_spin_moments_μB": {"Pu": 4.36}, "net_spin_moment_μB_per_formula_unit": 5.0}, "list_of_orders_from_another_structure_or_filling": [{"order": "spins opposed in none of the Pu–Pu pairs at 7.02 Å, all at 7.04 Å and none at 7.67 Å", "energy_meV_per_magnetic_atom": 0.0}, {"order": "parallel spins", "energy_meV_per_magnetic_atom": 0}, {"order": "spins opposed in none of the Pu–Pu pairs at 7.02 Å, none at 7.04 Å and all at 7.67 Å", "energy_meV_per_magnetic_atom": 0.1}, {"order": "spins opposed in all of the Pu–Pu pairs at 7.02 Å, half at 7.04 Å and none at 7.67 Å", "energy_meV_per_magnetic_atom": 1.0}]}, "structure": {"cell": {"a": 7.036, "c": 19.523}, "sites": [["Rb", "3a", 0, 0, 0], ["Rb", "9e", 0.5, 0, 0], ["Y", "9d", 0.5, 0, 0.5], ["Pu", "3b", 0, 0, 0.5], ["O", "6c", 0, 0, 0.2255], ["O", "18h", 0.1629, 0.8371, 0.1077]], "relaxed_in": "r²SCAN", "starting_structure": "a calculated one from the Alexandria database"}, "ground_state": {"method": "r²SCAN", "program": "dft", "energy_above_hull_meV_per_atom": 11}, "notes_on_the_results": {"notes": ["By their coarse meshes of k-points, the list's energies can be several meV off.", "The runs in the list of orders had another structure, spin state or filling of the orbitals than the ground state, so their energies don't measure the coupling of its spins.", "The magnetic order is undecided, since the lowest states are too close to rank with confidence. One of them has opposed spins and no net moment, and the values are for another. The spins lie 7.0 Å or more apart and hardly couple, so they would be paramagnetic at all but the lowest temperatures.", "No state is clearly lower than this one, of those found from 11 collinear starts. The list's distances and energies, per Pu, are from rougher runs with fewer k-points, on one structure close to the final one. With the two compared states relaxed and with the full k-points, the best other state lies 0.1 meV per Pu lower. That is so slight that parallel spins are shown by convention. In the rougher runs, an opposed order at +1.2 meV per Pu has a gap in r²SCAN that is 0.14 eV wider than parallel spins'. The list leaves out further states, from +1.2 up.", "Parallel spins gain 273 meV per Pu on leaving the crystal's symmetry, under which the electrons share a degenerate level's orbitals equally. That comes from filling some of those orbitals rather than others, together with the distortion, and mostly from the filling if the atoms hardly move.", "Spin–orbit coupling, which the search of orders leaves out, splits an f shell's levels by itself, so the real crystal may gain nothing by distorting.", "A distortion to a lower symmetry strains the crystal by up to 0.2%, which is averaged out in the structure that is given."]}}